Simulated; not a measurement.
{"formula": "Na3Sr2EuBiSb2", "space_group": "Amm2", "property": "refractive index and optical absorption", "method": {"name": "r²SCAN+rVV10 by independent particles, moved to HSE06's gap, without excitons, local fields, phonons or spin–orbit coupling", "program": "dft", "known_error": "In our test on PbTe, whose gap spin–orbit coupling nearly closes, this method falsely made it a solar cell of 28% efficiency."}, "notes": ["Spin–orbit coupling, which is left out, may change the gap and this spectrum.", "The onsets share the error of HSE06's gap. In our tests on three rock-salt chalcogenides of divalent europium, HSE06's gap was 1 to 1.5 eV narrower than the measured one, and we have no test on its other compounds.", "The remaining notes are on the crystal's structure and ground state.", "r²SCAN can make the volume of a compound of divalent Eu 5% too small.", "r²SCAN puts europium's filled 4f states too high, so the real gap may be much wider than r²SCAN's.", "The ground state's two gaps alone don't show whether spin–orbit coupling has inverted the bands.", "With spin–orbit coupling a gap in r²SCAN+rVV10 is usually too narrow, unless the bands are inverted, so it needn't be nearer the real one than the gap without.", "r²SCAN+rVV10 can choose the wrong magnetic order, or give one to a crystal that really has none."], "caution": "Some of these results are doubtful; see the notes after them.", "values": {"refractive_index_at_long_wavelengths": 2.82, "electronic_permittivity": 7.94, "refractive_index_at_589_nm": 3.08, "refractive_index_at_589_nm_by_polarisation": {"along a": 3.07, "along b": 3.11, "along c": 3.06}, "birefringence_at_long_wavelengths": 0.062, "birefringence_at_589_nm": 0.059, "abbe_number": null, "onset_of_direct_absorption_at_1_per_μm_eV": 1.17, "onset_above_band_gap_eV": 0.02, "onset_of_direct_absorption_at_10_per_μm_eV": 2.7, "direct_absorption_at_589_nm_per_μm": 5.3, "efficiency_of_an_ideal_solar_cell_0.5_μm_thick_by_direct_absorption_percent": 30.6}, "structure": {"cell": {"a": 4.853, "b": 14.169, "c": 8.234}, "sites": [["Na", "2a", 0, 0, 0], ["Na", "4d", 0, 0.1221, 0.366], ["Sr", "4e", 0.5, 0.2112, 0.0313], ["Eu", "2b", 0.5, 0, 0.6628], ["Bi", "2b", 0.5, 0, 0.2476], ["Sb", "4d", 0, 0.1647, 0.7422]], "relaxed_in": "r²SCAN+rVV10", "starting_structure": "a calculated one from the Open Quantum Materials Database"}, "ground_state": {"method": "r²SCAN+rVV10", "program": "dft", "energy_above_hull_meV_per_atom": 2, "magnetic_order": "ferromagnetic", "kind_of_order_is_decided_in_this_method": false}, "notes_on_the_results": {"notes": ["Spin–orbit coupling takes much of r²SCAN+rVV10's gap, so this spectrum, which lacks it, may be far from the real one.", "Every transition is moved up by 0.87 eV, which makes the least direct gap 1.15 eV, as in HSE06. That is also its band gap.", "The transition across r²SCAN+rVV10's least direct gap, at Γ, is weak: its Kane energy 2|p|²/m is 0.44 eV, as a mean over polarisations (1.3 along a, 0.00 along b and 0.00 along c). The first transition at that point whose mean Kane energy is 1 eV or more lies 1.01 eV higher.", "Some polarisation reaches 1 per μm at 1.15 eV, and at 1.66 eV all of them do, a spread of 0.51 eV. By axis, it is first reached at 1.15 eV along a, 1.60 eV along b and 1.66 eV along c.", "Up to 8 eV, the mean ε₂, smoothed by 0.1 eV, has a peak of 17 at 4.0 eV.", "Light of 589 nm lies above the direct gap, so the index there is the real part of a complex one, which we haven't tested and which can change fast with the wavelength. The mean index rises by 0.3276 from 656 to 486 nm, for an Abbe number of 6.3, which doesn't count, since the crystal absorbs at or near those wavelengths.", "Sunlight (AM1.5G) offers 42.4 mA/cm² above the band gap of 1.15 eV, of which a film 500 nm thick on a mirror, with no reflection at its front, absorbs 38.8. With only the radiative loss of a perfect absorber with that gap, a film's efficiency would be 30.6%. That is as uncertain as the absorption near the edge.", "The shift exceeds the gap that it corrects, so the strength of the absorption near the edge is uncertain. Where that absorption is strong, the index is uncertain too, even at long wavelengths. In a magnet one shift for all transitions is crude, and those within an ion's own shell, which colour many such crystals, are missing. With Bi, spin–orbit coupling could lower the edge by anything from almost nothing to about 1.2 eV, and no value from this spectrum is corrected for that. If p, d or f levels of Bi and Sb form a band edge, spin–orbit coupling mixes them, which can brighten a weak or forbidden transition, though not one that parity forbids, and can shrink the spread between polarisations. r²SCAN+rVV10 misplaces the f levels of Eu, so the transitions from or to them are unreliable.", "The remaining notes are on the crystal's structure and ground state.", "The magnetic order is undecided, since the lowest states are too close to rank with confidence.", "The gap depends on the order: in r²SCAN+rVV10 and on the same k-points, another state, with opposed spins and no net moment, has a gap that is 0.11 eV wider."]}, "run_times": {"this_property": ["HSE06 single point with band energies (9 atoms, 45 k-points, bands at 5 k-points, spin-polarised): 44 s on 16 vCPUs (AMD EPYC).", "r²SCAN+rVV10 single point with independent-particle optics (9 atoms, 240 k-points, 120-point k-mesh for the optics, 130 bands, k·p interpolation between the k-points, spin-polarised): 86 s on 16 vCPUs (Intel Xeon).", "r²SCAN+rVV10 single point with independent-particle optics (9 atoms, 240 k-points, 1 k-point for the optics, 35 empty bands, spin-polarised): 1.9 min on 16 vCPUs (Intel Xeon).", "Together these used 65 vCPU-minutes."]}}